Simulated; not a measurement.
{"formula": "PtSnSe", "space_group": "Pca2_1", "property": "surface energy and band edges", "of": {"face": "(0 2 1)", "terminations": ["half a plane of Se, with Sn at 0.66 Å, Pt at 1.03 Å, Se at 1.40 Å and Sn at 2.08 Å beneath it as cut", "half a plane of Se, with Pt at 0.34 Å beneath it as cut"]}, "method": {"name": "r²SCAN on a slab, with HSE06 for the band edges that are marked so", "program": "dft", "known_error": "In our tests on ten faces, ionisation energies were on average 0.4 eV off in HSE06 and 0.8 in r²SCAN, and up to 1.1 and 1.7 too low (MgO), and seven faces' affinities 0.3 and 0.4 eV off on average, and up to 0.9 and 1.2; the surface energy is untested."}, "notes": ["The band edges given are the crystal's own.", "The surface stress is rough: in our test on one face of a metal, it went from 0.8 to 1.9 N/m with the mesh and the thickness.", "The cut leaves half of one plane on each side, and a face that ends in a whole plane can have very different values.", "The slab's two sides differ, so its energy and stress are their means, and any pair of numbers is in the order of the terminations.", "The slab is bare and stoichiometric. A learned potential (PET-OMat) chose its cut and starting positions, from which r²SCAN relaxed it, with its middle held. A reconstruction may have been missed.", "The values leave out spin–orbit coupling."], "caution": "Some of these results are doubtful; see the notes after them.", "values": {"mean_surface_energy_J_per_m2": 1.11, "ionisation_energy_eV": [5.02, 5.37], "electron_affinity_eV": [4.59, 4.93], "ionisation_energy_hse06_eV": [5.1, 5.54], "electron_affinity_hse06_eV": [4.45, 4.89], "work_function_eV": [4.54, 4.88], "mean_tensile_surface_stress_averaged_over_directions_N_per_m": -0.5, "outer_atoms_move_out_from_slab_middle_A": [{"Se": -0.09}, {"Se": 0.08}]}, "structure": {"cell": {"a": 6.319, "b": 6.335, "c": 6.297}, "sites": [["Pt", "4a", 0.0009, 0.2457, 0], ["Sn", "4a", 0.1207, 0.6276, 0.1201], ["Se", "4a", 0.1223, 0.1286, 0.3783]], "relaxed_in": "r²SCAN", "starting_structure": "a calculated one from the Materials Cloud three-dimensional crystals database, as copied in the data set Massive Atomic Diversity", "slab": {"atoms": 72, "thickness_A": 17.0, "surface_cell": {"a": 6.32, "b": 14.1, "gamma": 90.0}}}, "ground_state": {"method": "r²SCAN", "program": "dft", "energy_above_hull_meV_per_atom": 0, "magnetic_order": "none"}, "notes_on_the_results": {"notes": ["Relaxing forms new Sn–Se bonds of 2.69 Å in place of severed ones.", "It moves Pt atoms by up to 1.3 Å, so the values are of a face that has rearranged, and may no longer end as it was cut.", "The slab has no gap, because its faces have states of their own or charge passes between them. Moments or a larger reconstruction could open a gap and lower the energy.", "HSE06 was run on a mesh that is coarse for a slab with no gap, so its band edges are less sure.", "The surface stress isn't converged with thickness: a thinner slab gives -0.2 N/m.", "The cut breaks 6.7 Pt–Se (2.61 Å), 5.6 Pt–Sn (2.64 to 2.65 Å) and 1.1 Sn–Se (2.66 Å) bonds per nm², for the two new faces together.", "Another cut of this face, which the learned potential puts about as low or lower, wasn't calculated to the end or failed a check.", "The remaining notes are on the crystal's structure and ground state.", "In r²SCAN, a gap as narrow as this crystal's is often half the real one, or less."]}, "run_times": {"this_property": ["The learned potential PET-OMat, first guess at the structure, which DFT may not use (12 atoms): 8 s on 4 vCPUs (AMD EPYC).", "The learned potential PET-OMat, screening and relaxations of candidate slabs, 3 runs (at most 128 atoms): from 67 s (1 face) to 3.8 min (12 faces) on 16 vCPUs, summing to 7.2 min.", "r²SCAN relaxation in a fixed cell, 8 runs (cell with vacuum): from 32 s (24 atoms, 16 k-points, 5 steps) to 6.0 min (72 atoms, 18 k-points, 7 steps) on 16 vCPUs (AMD EPYC), summing to 17 min.", "r²SCAN single point, 5 runs: from 22 s (24 atoms, 9 k-points, cell with vacuum) to 57 s (24 atoms, 25 k-points, cell with vacuum) on 4 vCPUs (AMD EPYC), summing to 3.5 min.", "r²SCAN single point, 12 runs: from 29 s (36 atoms, 25 k-points, cell with vacuum) to 5.0 min (72 atoms, 36 k-points, cell with vacuum) on 16 vCPUs (AMD EPYC), summing to 24 min.", "r²SCAN single point with band energies (36 atoms, 25 k-points, bands at 16 k-points, cell with vacuum): 67 s on 16 vCPUs (AMD EPYC).", "r²SCAN single point with band energies, 2 runs (12 atoms, bands at 1 k-point): 13 s (54 k-points) and 39 s (5×5×5 k-mesh) on 4 vCPUs (AMD EPYC).", "HSE06 single point with band energies, 2 runs (12 atoms, 54 k-points): 43 s (bands at 1 k-point) and 66 s (bands at 6 k-points) on 16 vCPUs (AMD EPYC).", "HSE06 single point (12 atoms, 54 k-points): 62 s on 16 vCPUs (AMD EPYC).", "HSE06 single point, 3 runs (cell with vacuum): from 49 s (24 atoms, 9 k-points) to 11 min (48 atoms, 8 k-points) on 16 vCPUs (AMD EPYC), summing to 14 min.", "Together these used 18 vCPU-hours.", "These runs were for 4 cuts of its faces together."]}}